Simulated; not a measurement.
{"formula": "Cu3VS4", "space_group": "P-43m", "property": "the optical frequencies, with the atoms that move in each", "method": {"name": "lattice dynamics at Γ, starting from the crystal as relaxed in r²SCAN+rVV10", "program": "our DFT code", "run_in": "r²SCAN+rVV10", "as_run": ["Our DFT code calculated the vibrations at Γ from displacements in r²SCAN+rVV10, for the relaxed crystal."], "in_general": "The harmonic frequencies at the zone centre of the primitive cell are calculated in the ground state's own method and magnetic order, for a metal or an insulator. They leave out the longitudinal shift, anharmonicity and the rest of the zone, so they can't show that a crystal is stable. Against 15 or more crystals' measurements, r²SCAN's and HSE06's highest frequency was typically 2 or 3% off, more if soft. Our DFT code gives the force constants, or VASP the forces on displaced atoms, from which our own scripts take them. The scripts impose the crystal's symmetry and the acoustic sum rule, and find the modes."}, "notes": ["Our DFT code calculated the vibrations at Γ from displacements in r²SCAN+rVV10, for the relaxed crystal."], "values": {"lowest_optical_vibration_at_Γ_in_cm⁻¹": 92, "highest_vibration_at_Γ_without_the_longitudinal_shift_in_cm⁻¹": 451}, "structure": {"cell": {"a": 5.337}, "sites": [["Cu", "3c", 0, 0.5, 0.5], ["V", "1b", 0.5, 0.5, 0.5], ["S", "4e", 0.2613, 0.2613, 0.2613]], "relaxed_in": "r²SCAN+rVV10", "starting_structure": "a measured one from the Crystallography Open Database"}, "notes_on_the_results": {"notes": ["Optical vibrations at Γ in cm⁻¹, each with the element that has the largest share of its kinetic energy: 92 (×3, 84% Cu), 163 (×3, 91% Cu), 216 (×3, 38% Cu), 281 (×3, 84% S), 299 (×3, 81% S), 318 (×2, 100% S), 394 (100% S), 451 (×3, 51% V). In a polar crystal these are the transverse frequencies.", "Each element's frequency in cm⁻¹, if one of its atoms moved in every primitive cell, all in step, with the other atoms held, as a root mean square over sites and directions: Cu 166, V 345 and S 305. The root mean square of all the frequencies at Γ, with the three acoustic ones as zero, is 268 cm⁻¹."]}, "run_times": {"this_calculation": ["Our DFT code, r²SCAN+rVV10 finite-difference Γ-point phonons with their ground state (8 atoms, 5×5×5 k-mesh): 50 s on 16 vCPUs (AMD EPYC)."]}}